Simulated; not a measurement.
{"molecule": "CH3CF3", "what": "How 1,1,1-trifluoroethane ionises, takes up an electron and breaks into ions, in the gas", "formula": "C2H3F3", "smiles": "CC(F)(F)F", "about": "Each species is calculated as one molecule in vacuum, in its lowest form found. Molecules are chosen to fill series, and some have never been made.", "series": ["The ions of fluoroethanes, in the gas", "The ions of the trifluoromethyl compounds CF3X, in the gas", "Ions by the loss of F from fluoroethanes, in the gas", "Ions by the loss of F from the trifluoromethyl compounds CF3X, in the gas", "Ions by the loss of CH3 from fluoroethanes, in the gas", "Ions by the loss of all but CF3 from the trifluoromethyl compounds CF3X, in the gas", "Ions by the loss of H from fluoroethanes, in the gas", "Ions by the loss of H from the trifluoromethyl compounds CF3X, in the gas"], "method": {"program": "PySCF 2.15.1, with density fitting. Our own code converges most of its orbitals, by direct minimisation, moves the atoms, and does some of its sums in a faster order.", "structures": "Relaxed in ωB97X-D3(BJ) and def2-TZVP (def2-SVP on C and H past 12 atoms), with core potentials beyond Kr, and with diffuse s and p functions for an anion. Differences of its forces gave the harmonic vibrations. Hirshfeld's charges and spins rest on spherical, spin-restricted Hartree–Fock atoms in their ground configurations, with fractional fillings.", "search": "A neutral's shapes, conformers and spins were searched with the learned potential OrbMol-v2, and then with DFT. Each ion was relaxed in its likely spins, first in def2-SVP, from the neutral's structure, from forms that the potential proposed and, with up to 8 atoms, from stretched and bent ones. It's the lowest form that any start reached, even if its bonds changed. Other isomers weren't searched for, and may lie lower.", "energies": "Differences of single points on those structures, with all electrons and scalar relativity (X2C), in x2c-TZVPPall with diffuse s, p and d functions (on H, x2c-TZVPall with a diffuse s). Each electronic state is the lowest found in ωB97X-D3(BJ), and the other methods start from it. Open shells are unrestricted, and so is a singlet where that was found to lower it. The main method is ωB97M-V, whose VV10 term is added after convergence, and B2GP-PLYP is a double hybrid. Each species has the spin that is lowest in ωB97M-V, unless all three other functionals put another lower. PBE0, and r²SCAN more so, tend to spread a hole or an extra electron too widely, which makes such ions too stable. An anion counts only if it holds its electron, in ωB97M-V and at its own structure, since the energy of one that doesn't depends on the basis.", "CCSD(T)": "On BHandHLYP's determinant of the same state, in x2c-QZVPPall with diffuse s to f functions (on H, x2c-TZVPPall with diffuse s and p). The empty orbitals are cut to the natural ones with fillings over about 10⁻⁴, and MP2 adds the rest. The valence is correlated, with the outer core of groups 1 to 12 and the filled d shell of groups 13 and 14. It isn't extrapolated to a complete basis.", "shared_terms": "Every method's value includes the same spin–orbit shift, from two-component X2C with Boettger's screening, in a split-valence basis, with 30% exact and 70% non-collinear Slater exchange, whose spin part is scaled where a transition metal's spin would otherwise change. In tests that scaling itself lowered a state by up to 0.14 eV (2% of an ionisation energy), and which states had it isn't recorded. The shift can also miss much of a degenerate level's lowering, which matters most in small radicals of heavy metals. Adiabatic values and thresholds are for 0 K, with the same unscaled zero-point energies. Vertical ones have none. An affinity is positive where the anion lies below the neutral.", "neutrals_whose_search_was_refined_in_PBE0-D3(BJ)_in_dft": ["CF3", "CH3"]}, "checks_against_measurements": ["On 58 measured vertical ionisation energies of main-group molecules (all closed-shell, and mostly halides, hydrides and organics), ωB97M-V is off by a mean of 0.14 eV (1.3%), which passes the limit of 3% that was set beforehand, as do its trends. Its mean signed error is -0.7%, and its largest is 0.64 eV. Its differences between related molecules are 8% off, and 123 of the 123 that are clearly not zero have the right sign. The other methods' mean errors are PBE0-D3(BJ) 2.6% on 58, r²SCAN-D4 3.9% on 58, B2GP-PLYP-D3(BJ) 1.5% on 58, CCSD(T) 0.8% on 57.", "On 34 measured adiabatic ionisation energies of main-group molecules (mostly small hydrides, halides and alkyls, and none of Ga, In, Sn or Zn), ωB97M-V is off by a mean of 0.16 eV (1.6%), which passes the limit of 3% that was set beforehand, as do its trends. Its mean signed error is -1.5%, and its largest is 0.49 eV. Its differences between related molecules are 6% off, and 62 of the 63 that are clearly not zero have the right sign. The other methods' mean errors are PBE0-D3(BJ) 2.0% on 52, r²SCAN-D4 2.6% on 52, B2GP-PLYP-D3(BJ) 1.4% on 52, CCSD(T) 0.7% on 52. Cases that ωB97M-V was probably fitted to don't count for it.", "On 16 measured thresholds of dissociative ionisation (of halomethanes, three hydrides and three carbonyls), ωB97M-V is off by a mean of 0.25 eV (2.1%), which passes the limit of 3% that was set beforehand, as do its trends. Its mean signed error is -2.1%, and its largest is 0.86 eV. Its differences between related molecules are 8% off, and 20 of the 21 that are clearly not zero have the right sign. The other methods' mean errors are PBE0-D3(BJ) 0.8% on 16, r²SCAN-D4 2.1% on 16, B2GP-PLYP-D3(BJ) 4.0% on 16, CCSD(T) 1.0% on 14.", "Vertical affinities and the other thresholds have no check of their own."], "check_of_the_search": "120 of these molecules, of up to 25 atoms, were drawn at random and calculated again from other starts, with twice the search. Of 63 main-group ones, 59 kept their ionisation energies and adiabatic affinity within 0.05 eV (about 0.5% of an ionisation energy), and in 1 a value changed by over 0.2 eV or only one search found the ion. Of 57 with a transition metal, 54 kept their ionisation energies and adiabatic affinity within 0.05 eV (about 0.5% of an ionisation energy), and in none a value changed by over 0.2 eV or only one search found the ion.", "check_in_a_second_code": "Psi4 1.11 repeated ωB97M-V's single points for 56 small molecules drawn at random, from its own first guess and with no search for the electronic state. Of 99 adiabatic ionisation energies and affinities, 88 agree within 0.02 eV (about 0.2% of an ionisation energy, or 1% of an affinity), and 9 differ by over 0.1 eV. In 8 of those Psi4's total energies are the higher, as they would be if it stopped in a higher state. The median difference is 0.3 meV. ", "ionisation": {"vertical_ionisation_energy": {"eV": {"ωB97M-V": 13.67, "PBE0-D3(BJ)": 13.47, "r²SCAN-D4": 13.12, "B2GP-PLYP-D3(BJ)": 13.82, "CCSD(T)": 14.02}, "agreement": "They agree on its sign, and span 0.90 eV (7% of ωB97M-V's).", "of_which_eV": {"spin–orbit": 0.0}}, "adiabatic_ionisation_energy": {"eV": {"ωB97M-V": 12.25, "PBE0-D3(BJ)": 12.13, "r²SCAN-D4": 11.93, "B2GP-PLYP-D3(BJ)": 12.31, "CCSD(T)": 12.44}, "agreement": "They agree on its sign, and span 0.51 eV (4% of ωB97M-V's).", "of_which_eV": {"zero-point": -0.09, "spin–orbit": 0.0}}, "the_ion's_relaxation_from_the_neutral's_structure_in_ωB97M-V_eV": -1.33, "the_orbital_that_is_emptied_in_ωB97M-V": {"percent_on": {"F 2p": 55, "C 2p": 34, "H 1s": 5}, "rms_radius_Å": 1.5, "without_that_electron_it_is_a": "doublet"}}, "attachment": {"notes": ["At the neutral's structure, CH3CF3⁻ isn't bound in these calculations, so no vertical affinity is given.", "No form of CH3CF3⁻ was found that holds its electron and lies less than 1 eV above CH3CF3, in ωB97X-D3(BJ) and without zero-point energy."]}, "breaking": {"a_threshold_is": "The least energy that an electron has to bring, for two parts at rest in their lowest forms. An ion can appear later than that, since no barrier or rate of breaking is calculated, and attachment happens only at the molecule's resonances, which aren't calculated either. A negative threshold means that the step gives out energy. To break a bond into neutrals or an ion pair, an electron usually has to excite the molecule first, which can take several eV more than the energy given. Only the breaks that are listed were calculated, and another, such as one within a ligand or the loss of H2 or HX, may need less.", "breaks": [{"parts": [{"species": "CH3CF2", "name": "1,1-difluoroethyl radical", "spins": {"CH3CF2": "doublet", "CH3CF2⁺": "singlet", "CH3CF2⁻": "singlet"}, "in_ωB97M-V_eV": {"adiabatic ionisation energy": 7.62, "adiabatic electron affinity": 0.76}}, {"species": "F", "name": "fluorine atom", "spins": {"F": "doublet", "F⁺": "triplet", "F⁻": "singlet"}, "in_ωB97M-V_eV": {"adiabatic ionisation energy": 17.43, "adiabatic electron affinity": 3.34}}], "thresholds": [{"bond dissociation energy at 0 K": "CH3CF3 → CH3CF2 + F", "eV": {"ωB97M-V": 5.47, "PBE0-D3(BJ)": 5.27, "r²SCAN-D4": 5.28, "B2GP-PLYP-D3(BJ)": 5.32, "CCSD(T)": 5.45}, "agreement": "They agree on its sign, and span 0.20 eV (4% of ωB97M-V's).", "of_which_eV": {"zero-point": -0.14, "spin–orbit": 0.0}}, {"dissociative ionisation": "e⁻ + CH3CF3 → CH3CF2⁺ + F + 2 e⁻", "eV": {"ωB97M-V": 13.09, "PBE0-D3(BJ)": 13.04, "r²SCAN-D4": 13.07, "B2GP-PLYP-D3(BJ)": 13.08, "CCSD(T)": 13.21}, "agreement": "They agree on its sign, and span 0.17 eV (1% of ωB97M-V's).", "of_which_eV": {"zero-point": -0.12, "spin–orbit": 0.0}, "dissociation_energy_of_CH3CF3⁺_into_these_in_ωB97M-V_eV": 0.84}, {"dissociative ionisation": "e⁻ + CH3CF3 → CH3CF2 + F⁺ + 2 e⁻", "eV": {"ωB97M-V": 22.9, "PBE0-D3(BJ)": 22.7, "r²SCAN-D4": 22.8, "B2GP-PLYP-D3(BJ)": 22.69, "CCSD(T)": 22.77}, "agreement": "They agree on its sign, and span 0.21 eV (1% of ωB97M-V's).", "of_which_eV": {"zero-point": -0.14, "spin–orbit": 0.0}, "dissociation_energy_of_CH3CF3⁺_into_these_in_ωB97M-V_eV": 10.65}, {"dissociative attachment": "e⁻ + CH3CF3 → CH3CF2⁻ + F", "eV": {"ωB97M-V": 4.72, "PBE0-D3(BJ)": 4.8, "r²SCAN-D4": 4.79, "B2GP-PLYP-D3(BJ)": 4.72, "CCSD(T)": 4.72}, "agreement": "They agree on its sign, and span 0.08 eV (2% of ωB97M-V's).", "of_which_eV": {"zero-point": -0.22, "spin–orbit": 0.0}}, {"dissociative attachment": "e⁻ + CH3CF3 → CH3CF2 + F⁻", "eV": {"ωB97M-V": 2.14, "PBE0-D3(BJ)": 2.05, "r²SCAN-D4": 1.99, "B2GP-PLYP-D3(BJ)": 1.97, "CCSD(T)": 2.1}, "agreement": "They agree on its sign, and span 0.17 eV (8% of ωB97M-V's).", "of_which_eV": {"zero-point": -0.14, "spin–orbit": 0.0}}, {"ion pair": "e⁻ + CH3CF3 → CH3CF2⁺ + F⁻ + e⁻", "eV": {"ωB97M-V": 9.75, "PBE0-D3(BJ)": 9.82, "r²SCAN-D4": 9.78, "B2GP-PLYP-D3(BJ)": 9.72, "CCSD(T)": 9.86}, "agreement": "They agree on its sign, and span 0.14 eV (1% of ωB97M-V's).", "of_which_eV": {"zero-point": -0.12, "spin–orbit": 0.0}}]}, {"parts": [{"species": "CF3", "name": "trifluoromethyl radical", "spins": {"CF3": "doublet", "CF3⁺": "singlet", "CF3⁻": "singlet"}, "in_ωB97M-V_eV": {"adiabatic ionisation energy": 8.91, "adiabatic electron affinity": 1.84}}, {"species": "CH3", "name": "methyl radical", "spins": {"CH3": "doublet", "CH3⁺": "singlet", "CH3⁻": "singlet"}, "in_ωB97M-V_eV": {"adiabatic ionisation energy": 9.74, "adiabatic electron affinity": 0.05}}], "thresholds": [{"bond dissociation energy at 0 K": "CH3CF3 → CF3 + CH3", "eV": {"ωB97M-V": 4.43, "PBE0-D3(BJ)": 4.22, "r²SCAN-D4": 4.01, "B2GP-PLYP-D3(BJ)": 4.26, "CCSD(T)": 4.38}, "agreement": "They agree on its sign, and span 0.42 eV (9% of ωB97M-V's).", "of_which_eV": {"zero-point": -0.29, "spin–orbit": 0.0}}, {"dissociative ionisation": "e⁻ + CH3CF3 → CF3⁺ + CH3 + 2 e⁻", "eV": {"ωB97M-V": 13.34, "PBE0-D3(BJ)": 13.3, "r²SCAN-D4": 13.13, "B2GP-PLYP-D3(BJ)": 13.33, "CCSD(T)": 13.41}, "agreement": "They agree on its sign, and span 0.28 eV (2% of ωB97M-V's).", "of_which_eV": {"zero-point": -0.22, "spin–orbit": 0.0}, "dissociation_energy_of_CH3CF3⁺_into_these_in_ωB97M-V_eV": 1.09}, {"dissociative ionisation": "e⁻ + CH3CF3 → CF3 + CH3⁺ + 2 e⁻", "eV": {"ωB97M-V": 14.16, "PBE0-D3(BJ)": 14.21, "r²SCAN-D4": 14.16, "B2GP-PLYP-D3(BJ)": 14.03, "CCSD(T)": 14.18}, "agreement": "They agree on its sign, and span 0.18 eV (1% of ωB97M-V's).", "of_which_eV": {"zero-point": -0.25, "spin–orbit": 0.0}, "dissociation_energy_of_CH3CF3⁺_into_these_in_ωB97M-V_eV": 1.92}, {"dissociative attachment": "e⁻ + CH3CF3 → CF3⁻ + CH3", "eV": {"ωB97M-V": 2.59, "PBE0-D3(BJ)": 2.72, "r²SCAN-D4": 2.5, "B2GP-PLYP-D3(BJ)": 2.6, "CCSD(T)": 2.61}, "agreement": "They agree on its sign, and span 0.22 eV (8% of ωB97M-V's).", "of_which_eV": {"zero-point": -0.37, "spin–orbit": 0.0}}, {"dissociative attachment": "e⁻ + CH3CF3 → CF3 + CH3⁻", "eV": {"ωB97M-V": 4.38, "PBE0-D3(BJ)": 4.29, "r²SCAN-D4": 4.14, "B2GP-PLYP-D3(BJ)": 4.31, "CCSD(T)": 4.32}, "agreement": "They agree on its sign, and span 0.24 eV (5% of ωB97M-V's).", "of_which_eV": {"zero-point": -0.32, "spin–orbit": 0.0}}, {"ion pair": "e⁻ + CH3CF3 → CF3⁻ + CH3⁺ + e⁻", "eV": {"ωB97M-V": 12.33, "PBE0-D3(BJ)": 12.71, "r²SCAN-D4": 12.66, "B2GP-PLYP-D3(BJ)": 12.38, "CCSD(T)": 12.42}, "agreement": "They agree on its sign, and span 0.38 eV (3% of ωB97M-V's).", "of_which_eV": {"zero-point": -0.33, "spin–orbit": 0.0}}]}, {"parts": [{"species": "CF3CH2", "name": "2,2,2-trifluoroethyl radical", "spins": {"CF3CH2": "doublet", "CF3CH2⁺": "singlet", "CF3CH2⁻": "singlet"}, "in_ωB97M-V_eV": {"adiabatic ionisation energy, to CF3CH2⁺ (rearranged)": 8.87, "adiabatic electron affinity": 1.49}, "notes": ["CF3CH2⁺ has 1 stretched or broken C–F bond (2.32 Å) and 1 new C–F contact at a bonding distance (1.34 Å)."]}, {"species": "H", "name": "hydrogen atom", "spins": {"H": "doublet", "H⁺": "singlet", "H⁻": "singlet"}, "in_ωB97M-V_eV": {"adiabatic ionisation energy": 13.45, "adiabatic electron affinity": 0.76}}], "thresholds": [{"bond dissociation energy at 0 K": "CH3CF3 → CF3CH2 + H", "eV": {"ωB97M-V": 4.49, "PBE0-D3(BJ)": 4.35, "r²SCAN-D4": 4.27, "B2GP-PLYP-D3(BJ)": 4.41, "CCSD(T)": 4.5}, "agreement": "They agree on its sign, and span 0.23 eV (5% of ωB97M-V's).", "of_which_eV": {"zero-point": -0.41, "spin–orbit": 0.0}}, {"dissociative ionisation": "e⁻ + CH3CF3 → CF3CH2⁺ (rearranged) + H + 2 e⁻", "eV": {"ωB97M-V": 13.36, "PBE0-D3(BJ)": 13.29, "r²SCAN-D4": 13.31, "B2GP-PLYP-D3(BJ)": 13.39, "CCSD(T)": 13.53}, "agreement": "They agree on its sign, and span 0.24 eV (2% of ωB97M-V's).", "of_which_eV": {"zero-point": -0.3, "spin–orbit": 0.0}, "dissociation_energy_of_CH3CF3⁺_into_these_in_ωB97M-V_eV": 1.11}, {"dissociative ionisation": "e⁻ + CH3CF3 → CF3CH2 + H⁺ + 2 e⁻", "eV": {"ωB97M-V": 17.95, "PBE0-D3(BJ)": 17.98, "r²SCAN-D4": 17.88, "B2GP-PLYP-D3(BJ)": 17.99, "CCSD(T)": 18.1}, "agreement": "They agree on its sign, and span 0.22 eV (1% of ωB97M-V's).", "of_which_eV": {"zero-point": -0.41, "spin–orbit": 0.0}, "dissociation_energy_of_CH3CF3⁺_into_these_in_ωB97M-V_eV": 5.7}, {"dissociative attachment": "e⁻ + CH3CF3 → CF3CH2⁻ + H", "eV": {"ωB97M-V": 3.01, "PBE0-D3(BJ)": 3.03, "r²SCAN-D4": 2.97, "B2GP-PLYP-D3(BJ)": 3.03, "CCSD(T)": 3.08}, "agreement": "They agree on its sign, and span 0.11 eV (4% of ωB97M-V's).", "of_which_eV": {"zero-point": -0.44, "spin–orbit": 0.0}}, {"dissociative attachment": "e⁻ + CH3CF3 → CF3CH2 + H⁻", "eV": {"ωB97M-V": 3.73, "PBE0-D3(BJ)": 3.76, "r²SCAN-D4": 3.59, "B2GP-PLYP-D3(BJ)": 3.9, "CCSD(T)": 3.78}, "agreement": "They agree on its sign, and span 0.31 eV (8% of ωB97M-V's).", "of_which_eV": {"zero-point": -0.41, "spin–orbit": 0.0}}, {"ion pair": "e⁻ + CH3CF3 → CF3CH2⁺ (rearranged) + H⁻ + e⁻", "eV": {"ωB97M-V": 12.6, "PBE0-D3(BJ)": 12.71, "r²SCAN-D4": 12.63, "B2GP-PLYP-D3(BJ)": 12.89, "CCSD(T)": 12.81}, "agreement": "They agree on its sign, and span 0.29 eV (2% of ωB97M-V's).", "of_which_eV": {"zero-point": -0.3, "spin–orbit": 0.0}}]}], "notes": ["In ωB97M-V the lowest dissociative ionisation here is e⁻ + CH3CF3 → CH3CF2⁺ + F + 2 e⁻, at 13.09 eV. It's the lowest in the other methods too.", "In ωB97M-V the lowest dissociative attachment here is e⁻ + CH3CF3 → CH3CF2 + F⁻, at 2.14 eV. It's the lowest in the other methods too."]}, "structures": [{"species": "CH3CF3", "spin": "singlet", "starts_relaxed": {"by the learned potential": 16, "by DFT": 3}, "in_ωB97X-D3(BJ)": {"parts": [{"part": "CH3", "count": 1, "distances_Å": {"C–H": [1.09, 1.09, 1.09]}, "Hirshfeld_charge_e": 0.07}, {"part": "C", "count": 1, "distances_Å": {"C–C": 1.504}, "Hirshfeld_charge_e": 0.2}, {"part": "F", "count": 3, "distances_Å": {"C–F": 1.348}, "Hirshfeld_charge_e": -0.09}], "zero_point_energy_eV": 1.435, "harmonic_wavenumbers_cm⁻¹": "230 362 364 541 541 602 844 984 984 1247 1247 1303 1448 1488 1489 3097 3189 3189", "atoms_Å": "C 0.000 0.000 0.000; C 1.490 0.189 -0.075; F 2.143 -0.649 0.754; F 1.852 1.442 0.263; F 1.961 -0.037 -1.317; H -0.334 0.194 1.019; H -0.246 -1.024 -0.280; H -0.483 0.696 -0.685"}}, {"species": "CH3CF3⁺", "spin": "doublet", "⟨S²⟩_in_ωB97M-V": 0.75, "starts_relaxed": {"by the learned potential": 32, "by DFT": 8}, "in_ωB97X-D3(BJ)": {"parts": [{"part": "CH3", "count": 1, "distances_Å": {"C–H": [1.089, 1.089, 1.089]}, "Hirshfeld_charge_e": 0.44, "Hirshfeld_spin": 0.49}, {"part": "C", "count": 1, "distances_Å": {"C–C": 1.968}, "Hirshfeld_charge_e": 0.37, "Hirshfeld_spin": 0.21}, {"part": "F", "count": 3, "distances_Å": {"C–F": 1.279}, "Hirshfeld_charge_e": 0.06, "Hirshfeld_spin": 0.1}], "zero_point_energy_eV": 1.345, "harmonic_wavenumbers_cm⁻¹": "170 248 253 315 548 549 648 649 750 1002 1261 1412 1412 1455 1456 3074 3250 3251", "atoms_Å": "C 0.000 0.000 0.000; C 1.952 0.231 -0.107; F 2.367 -0.635 0.738; F 2.088 1.456 0.236; F 2.180 -0.033 -1.337; H -0.121 0.237 1.056; H -0.048 -1.045 -0.300; H -0.283 0.756 -0.730"}}], "run_times": ["search over shapes, conformers and spins, with the learned potential OrbMol-v2, 3 runs (7 to 8 atoms): 14 to 21 s each on 4 vCPUs (AMD EPYC).", "ωB97X-D3(BJ) relaxations of a neutral species, with its vibrations, and its single points in four functionals and with spin–orbit coupling, and its ions at that structure, its Hartree–Fock orbitals and its dipole in small fields, in PySCF, 7 runs (1 to 8 atoms): 6 to 337 s each on 4 vCPUs (AMD EPYC).", "CCSD(T) in a quadruple-zeta basis, in PySCF, 15 runs (4 to 8 atoms): 17 to 503 s each on 8 vCPUs (AMD EPYC, Intel Xeon).", "search over the ions' shapes, conformers and spins, with the learned potential OrbMol-v2, 5 runs (4 to 8 atoms): 17 to 50 s each on 4 vCPUs (AMD EPYC).", "ωB97X-D3(BJ) relaxations of a cation, with its vibrations, and its single points in four functionals and with spin–orbit coupling, in PySCF, 7 runs (1 to 8 atoms): 4 to 454 s each on 4 vCPUs (AMD EPYC, Intel Xeon).", "ωB97X-D3(BJ) relaxations of an anion, in PySCF (8 atoms): 262 s on 4 vCPUs (AMD EPYC).", "ωB97X-D3(BJ) relaxations of an anion, with its vibrations, and its single points in four functionals and with spin–orbit coupling, in PySCF, 6 runs (1 to 7 atoms): 4 to 369 s each on 4 vCPUs (AMD EPYC).", "CCSD(T) in a quadruple-zeta basis, in PySCF, 9 runs (1 to 4 atoms): 4 to 14 s each on 4 vCPUs (AMD EPYC)."]}